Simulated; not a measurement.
{"title": "NH₂N(CH₃)₂(g) → NH₂* + N(CH₃)₂*, at two bonded surface atoms (bare In and bare As) on InAs(110)", "sort": "dissociative adsorption", "process": "epitaxy on InAs from the vapour, or its doping, pretreatment or contamination", "equation": "NH₂N(CH₃)₂(g) → NH₂* + N(CH₃)₂*", "surface": "InAs(110): unreconstructed, and the face of cleavage rather than the usual one of growth. It is clean. The site is two bonded surface atoms (In and As), which are bare. In the equation, * marks a group on the surface.", "molecules": ["1,1-dimethylhydrazine"], "series": [{"series": "dissociative adsorption, as the reaction changes (crystal: InAs; face: (110); cover of the other sites: none; at two bonded surface atoms (bare In and bare As))", "what_changes": "the reaction", "here": "NH₂N(CH₃)₂(g) → NH₂* + N(CH₃)₂*"}, {"series": "dissociative adsorption, as the crystal changes (reaction: NH₂N(CH₃)₂(g) → NH₂* + N(CH₃)₂*; face: (110); cover of the other sites: none; site: two bonded surface atoms)", "what_changes": "the crystal", "here": "InAs, at two bonded surface atoms (bare In and bare As)"}], "method": {"slab": "The slab has 5 atomic layers, and was built at the bulk's r²SCAN+rVV10 lattice constants. Its lowest layer is held, as is the underside's ending of H. The top's reconstruction and cover were chosen, and weren't tested against others. For this record DFT relaxed all but the 24 held atoms of the slab's 72 (In₃₀As₃₀H₁₂), in a periodic cell of 12.90 by 12.17 Å at 90° (1.57 nm²) that is 27.5 Å high.", "dft": "Plane-wave PAW DFT in our DFT code, with a cutoff of 510 eV (around which the plane waves fade out), a 2×2 mesh of k-points shifted from Γ by 0.5 and 0.5 of a step, Gaussian smearing of 0.02 eV and a dipole correction. Each gas is one molecule in a box, at the same cutoff. Structures were converged on r²SCAN+rVV10's own forces, to 0.03 eV/Å unless a doubt says otherwise, by our optimiser, in which a learned potential only chooses the next point. Each energy is then a single point with a search for lower electronic states, magnetic ones included. The values in HSE06-D3(BJ), rev-vdW-DF2 and RPBE are such single points on r²SCAN+rVV10's structures, and not those methods' own minima or saddles. RPBE has no dispersion term, so can put a state that dispersion binds, as it does a large adsorbed molecule, far too high.", "search": "Paths were searched with the potential PET-MAD (PET-MAD-S 1.6, learned from r²SCAN without spin), with D3(BJ) added. From 2 choices of reacting atoms it relaxed 101 poses with the bonds half made, tried to climb from 13 of them to saddles, and drove the bonds from 10 other starts, and found 23 paths, repeats included. The choices were of these sorts: NH₂ goes to the In atom and N(CH₃)₂ to the As atom; NH₂ goes to the As atom and N(CH₃)₂ to the In atom. 4 of the lowest paths were then tried in DFT. The record gives one that runs downhill from the gas if there is one, and otherwise the lowest, preferring those without side reactions. Each saddle has a negative curvature in DFT, and was followed down on both sides. A lower path, or another reaction altogether, may exist. Any barrier between the gas and the path's start wasn't searched for in DFT.", "zero_point_terms": "They are harmonic, from the vibrations of 18 atoms at and around the reacting bonds, with all the others held. Each is for r²SCAN+rVV10's own states, and needn't suit a method whose value is between others.", "warnings": "The optimiser's points go through the program's interface for dynamics, which can warn of a trajectory's energy whenever the search jumps to an unrelated structure. A real change of electronic state at a given structure shows against its single point, and is then listed as a doubt."}, "known_errors": ["This sort of step missed our check against measurements. Against 3 measured activation energies of hydrides' and HCl's sticking on Si(001) and Ge(001), with zero-point terms added and the lowest of our mechanisms for each, r²SCAN+rVV10 was off by 0.33 eV on average (98% of their mean size), and too low in each. On the same structures the error was 0.26 eV (77%) in HSE06-D3(BJ), 0.21 eV (62%) in rev-vdW-DF2, 0.19 eV (57%) in RPBE. An apparent activation energy of sticking is only a rough measure of the saddle's energy from the gas.", "In 94 random steps of this kind, a second search with two to four times the tries found a path more than 0.1 eV lower, or one with no barrier, in 6, where barriers averaged 1.0 eV. Six slower ones hadn't ended, and neither search can find a mechanism that wasn't among its routes.", "On our structures, mostly of non-metals, VASP's single points repeated 133 of r²SCAN+rVV10's barriers to 0.008 eV on average (1% of their mean size), and 159 reaction energies to 0.012 eV (1%). A finer k-mesh moved such values by under 0.01 eV on average (under 1%), and by 0.17 eV at most.", "Energies are electronic ones, extrapolated to no smearing, with no zero-point, thermal or entropy terms and no spin–orbit coupling. They hold for this slab and coverage, and the slab's size wasn't varied for this case."], "doubts": ["Some of these results are doubtful; see the notes after them."], "reacting_bonds": {"site_and_mechanism": "NH₂ goes to the In atom and N(CH₃)₂ to the As atom", "bonds_to_form": ["N73–In8", "N74–As4"], "bonds_to_break": ["N73–N74"]}, "outcome": "One saddle was found on the path.", "values": [{"quantity": "barrier", "definition": "The energy of the saddle less that of the path's start.", "eV": null}, {"quantity": "saddle's energy from the gas", "definition": "The energy of the saddle less that of the reactants apart. It's negative where the saddle lies below the gas's level.", "eV": null}, {"quantity": "reverse barrier", "definition": "The energy of the saddle less that of the path's end.", "eV": null}, {"quantity": "adsorption energy", "definition": "The energy of the path's start less that of the reactants apart. It's negative where the gas binds, before it reacts. Only places near the reacting sites were searched.", "eV": {"r²SCAN+rVV10": -1.31, "HSE06-D3(BJ)": -1.33, "rev-vdW-DF2": -1.1, "RPBE": -0.45}, "agreement": "The slab's 3 methods with dispersion agree on the sign, and span 0.23 eV, or 18% of r²SCAN+rVV10's value. RPBE, without dispersion, has the same sign as r²SCAN+rVV10.", "zero_point_term_to_add_eV": {"r²SCAN+rVV10": 0.07}}, {"quantity": "reaction energy", "definition": "The energy of the path's end less that of the reactants apart. It's negative where the step releases energy. The product is the minimum in which this path ends, and may not be the lowest.", "eV": {"r²SCAN+rVV10": -1.07, "HSE06-D3(BJ)": -1.1, "rev-vdW-DF2": -0.89, "RPBE": -0.2}, "agreement": "The slab's 3 methods with dispersion agree on the sign, and span 0.21 eV, or 20% of r²SCAN+rVV10's value. RPBE, without dispersion, has the same sign as r²SCAN+rVV10.", "zero_point_term_to_add_eV": {"r²SCAN+rVV10": -0.06}}, {"quantity": "reaction energy to the lowest product found", "definition": "The same equation's energy, to the lowest product of a separate search over sites and conformers, which a learned potential proposed and DFT relaxed. No path to that product was calculated. This case's series take this value. Its route or site, before it relaxed: NH₂ goes to the In atom and N(CH₃)₂ to the As atom. In it As4 is bonded to N74, In7, In16 and In8; In8 is bonded to N73, As5, As20 and As4; N73 is bonded to H83, H84 and In8; N74 is bonded to C75, C79 and As4.", "eV": {"r²SCAN+rVV10": -1.13, "HSE06-D3(BJ)": -1.16, "rev-vdW-DF2": -0.94, "RPBE": -0.19}, "agreement": "The slab's 3 methods with dispersion agree on the sign, and span 0.22 eV, or 19% of r²SCAN+rVV10's value. RPBE, without dispersion, has the same sign as r²SCAN+rVV10."}], "notes": ["No rate is given, since the barrier or the vibrations that were calculated don't support one."], "states": {"about": "All of these are r²SCAN+rVV10's, unless a key names another method. An atom's number is its place in the cell, and a bonded neighbour is any atom within about 1.3 times the sum of the covalent radii, which at a saddle can be a mere contact. Energies count from the surface before the step, with any arriving gas far away. An imaginary wavenumber is from DFT's curvature along a direction that the optimiser's model gave, so its size is a lower limit. Atoms' moments are Hirshfeld's. A slab's gap and edges are those of the whole thin slab at its k-points, surface states and underside included, so they aren't the material's own. Those points omit Γ, so they can overstate even the slab's gap, and serve only to compare states. Where a molecule has no bound empty level, its LUMO is a state of its box. The dipole is the whole cell's, and is positive where its positive end is on top.", "in_order": [{"state": "the surface before the step", "is": "a minimum", "bonded_neighbours_Å": {"As4": "In7 2.61, In8 2.61, In16 2.65", "In8": "As20 2.60, As5 2.61, As4 2.61"}, "bader_charges_e": {"As4": -0.68, "In8": 0.74}, "gap_eV": {"r²SCAN+rVV10": 1.79, "HSE06-D3(BJ)": 2.13}, "band_edges_from_the_vacuum_eV": {"r²SCAN+rVV10": {"highest_filled": -5.36, "lowest_empty": -3.57}, "HSE06-D3(BJ)": {"highest_filled": -5.51, "lowest_empty": -3.38}}, "dipole_e_Å": 0.12}, {"state": "the arriving gas", "is": "a molecule of C₂H₈N₂", "lengths_Å": {"N73–N74": 1.43}, "bonded_neighbours_Å": {"N73": "H83 1.01, H84 1.03, N74 1.43", "N74": "N73 1.43, C75 1.45, C79 1.45"}, "bader_charges_e": {"N73": -0.68, "N74": -0.69}, "homo_lumo_gap_eV": {"r²SCAN+rVV10": 5.11, "HSE06-D3(BJ)": 5.56}}, {"state": "the path's start", "is": "a minimum", "energy_eV": -1.31, "lengths_Å": {"N73–In8": 2.35, "N74–As4": 4.04, "N73–N74": 1.44}, "bonded_neighbours_Å": {"As4": "In7 2.60, In8 2.63, In16 2.63", "In8": "N73 2.35, As20 2.63, As4 2.63, As5 2.64", "N73": "H83 1.02, H84 1.03, N74 1.44, In8 2.35", "N74": "N73 1.44, C75 1.45, C79 1.46"}, "bader_charges_e": {"As4": -0.7, "In8": 0.9, "N73": -0.78, "N74": -0.69, "sum over the atoms from the gas": 0.07}, "gap_eV": {"r²SCAN+rVV10": 1.83, "HSE06-D3(BJ)": 2.17}, "dipole_e_Å": 0.62}, {"state": "the saddle", "is": "a saddle", "energy_eV": 0.97, "lengths_Å": {"N73–In8": 2.18, "N74–As4": 2.28, "N73–N74": 2.19}, "angles_deg": {"N74–N73–In8": 82, "N73–N74–As4": 108}, "imaginary_wavenumber_per_cm": 326, "bonded_neighbours_Å": {"As4": "N74 2.28, In7 2.59, In8 2.67, In16 2.71", "In8": "N73 2.18, As20 2.61, As5 2.63, As4 2.67", "N73": "H84 1.01, H83 1.02, In8 2.18", "N74": "C79 1.45, C75 1.46, As4 2.28"}, "bader_charges_e": {"As4": -0.46, "In8": 1.02, "N73": -1.02, "N74": -0.82, "sum over the atoms from the gas": -0.31}, "moments_muB": {"cell": 0.0, "N73": 0.34, "As4": -0.17, "N74": 0.12, "In16": -0.12}, "gap_eV": {"r²SCAN+rVV10": 0.75, "HSE06-D3(BJ)": 1.14}, "dipole_e_Å": 0.74}, {"state": "the path's end", "is": "a minimum", "energy_eV": -1.07, "lengths_Å": {"N73–In8": 2.08, "N74–As4": 1.89, "N73–N74": 4.36}, "bonded_neighbours_Å": {"As4": "N74 1.89, In7 2.63, In16 2.66, In8 2.76", "In8": "N73 2.08, As5 2.62, As20 2.67, As4 2.76", "N73": "H84 1.02, H83 1.02, In8 2.08", "N74": "C75 1.46, C79 1.46, As4 1.89"}, "bader_charges_e": {"As4": -0.07, "In8": 1.05, "N73": -1.22, "N74": -1.13, "sum over the atoms from the gas": -0.96}, "gap_eV": {"r²SCAN+rVV10": 1.76, "HSE06-D3(BJ)": 2.17}, "dipole_e_Å": 0.18}]}, "structures": {"about": "Positions in Å of the reacting groups and the atoms that hold them, with the vacuum along +z. The slab is periodic in its plane, so two bonded atoms may be printed a cell apart. The minima and saddles are r²SCAN+rVV10's.", "the path's start": "As4 2.15 4.26 16.30; As5 6.44 4.28 16.29; In7 0.01 5.54 15.58; In8 4.28 5.71 15.77; In16 2.16 2.99 13.99; As20 4.30 7.49 13.83; N73 4.22 7.42 17.38; N74 3.73 7.12 18.70; C75 4.52 6.04 19.26; H76 4.16 5.83 20.26; H77 4.41 5.14 18.65; H78 5.60 6.30 19.32; C79 3.79 8.31 19.53; H80 3.37 8.08 20.51; H81 4.82 8.68 19.65; H82 3.19 9.10 19.07; H83 3.58 8.12 16.99; H84 5.14 7.88 17.43", "the saddle": "As4 2.24 4.46 16.20; As5 6.48 4.29 16.31; In7 0.00 5.57 15.50; In8 4.45 5.91 15.85; In16 2.10 2.91 13.98; As20 4.33 7.53 13.81; N73 4.23 7.11 17.67; N74 2.73 5.58 18.12; C75 3.39 4.73 19.09; H76 2.71 3.95 19.46; H77 4.25 4.25 18.63; H78 3.71 5.32 19.96; C79 1.60 6.28 18.71; H80 0.83 5.58 19.03; H81 1.92 6.84 19.59; H82 1.17 6.97 17.98; H83 3.67 7.96 17.66; H84 4.92 7.15 18.41", "the path's end": "As4 2.18 4.59 15.89; As5 6.48 4.22 16.34; In7 -0.19 5.64 15.49; In8 4.55 5.98 16.14; In16 2.16 2.91 13.83; As20 4.30 7.43 13.91; N73 4.22 7.06 17.88; N74 1.81 3.46 17.36; C75 2.86 2.48 17.60; H76 2.54 1.81 18.40; H77 3.01 1.89 16.69; H78 3.83 2.93 17.88; C79 1.55 4.24 18.58; H80 1.28 3.55 19.38; H81 2.41 4.84 18.90; H82 0.70 4.91 18.42; H83 3.65 7.88 17.70; H84 5.08 7.40 18.29"}, "notes_on_the_results": {"doubts": ["The single point of the saddle, whose energy is the one used, lies 0.09 eV below the run that made its structure, so the two are probably in different electronic states."]}, "run_times": ["relaxations with the learned potential PET-MAD and D3(BJ) (72 atoms): 22 s on 8 vCPUs (AMD EPYC).", "search for the step's paths with the learned potential PET-MAD and D3(BJ) (84 atoms): 1,100 s on 16 vCPUs (AMD EPYC).", "r²SCAN+rVV10 relaxation in our DFT code, with the learned potential PET-MAD choosing the steps, 7 runs (72 to 84 atoms): 62 to 588 s each on 16 vCPUs (AMD EPYC, Intel Xeon).", "r²SCAN+rVV10 single point in our DFT code, with a search for lower electronic states, 10 runs (72 to 84 atoms): 103 to 1,587 s each on 16 vCPUs (AMD EPYC, Intel Xeon, Intel Xeon 6975P-C).", "r²SCAN+rVV10 relaxation of a molecule in our DFT code, with the learned potential PET-MAD choosing the steps (12 atoms): 45 s on 8 vCPUs (AMD EPYC).", "r²SCAN+rVV10 single point of a molecule in our DFT code, with a search for lower electronic states (12 atoms): 26 s on 8 vCPUs (AMD EPYC).", "r²SCAN+rVV10 search for saddles and their ends in our DFT code, with the learned potential PET-MAD choosing the steps, 2 runs (84 atoms): 1,866 to 54,175 s each on 16 vCPUs (AMD EPYC, Intel Xeon).", "search for the lowest product with the learned potential PET-MAD and D3(BJ) (84 atoms): 440 s on 16 vCPUs (AMD EPYC).", "rev-vdW-DF2 single point in our DFT code, with a search for lower electronic states, 2 runs (72 to 84 atoms): 68 to 91 s each on 16 vCPUs (AMD EPYC).", "RPBE single point in our DFT code, with a search for lower electronic states, 2 runs (72 to 84 atoms): 62 to 80 s each on 16 vCPUs (AMD EPYC).", "HSE06-D3(BJ) single point in our DFT code, with a search for lower electronic states (84 atoms): 29 s on one H100.", "ωB97M-V single point in our DFT code, with a search for lower electronic states (84 atoms): 85 s on one H100.", "rev-vdW-DF2 single point of a molecule in our DFT code, with a search for lower electronic states (12 atoms): 26 s on 8 vCPUs (Intel Xeon).", "RPBE single point of a molecule in our DFT code, with a search for lower electronic states (12 atoms): 37 s on 8 vCPUs (Intel Xeon).", "HSE06-D3(BJ) single point of a molecule in our DFT code, with a search for lower electronic states (12 atoms): 33 s on 8 vCPUs (Intel Xeon).", "HSE06-D3(BJ) single point in our DFT code, with a search for lower electronic states (72 atoms): 30 s on one H200.", "rev-vdW-DF2 single points on 3 structures in our DFT code, with a search for lower electronic states (84 atoms): 430 s on 16 vCPUs (AMD EPYC).", "RPBE single points on 3 structures in our DFT code, with a search for lower electronic states (84 atoms): 864 s on 16 vCPUs (Intel Xeon).", "HSE06-D3(BJ) single points on 3 structures in our DFT code, with a search for lower electronic states (84 atoms): 81 s on one H100.", "r²SCAN+rVV10 force constants by finite differences in our DFT code, 4 runs (72 to 84 atoms): 476 to 6,701 s each on 16 vCPUs (AMD EPYC, Intel Xeon).", "r²SCAN+rVV10 force constants by finite differences in our DFT code (12 atoms): 268 s on 8 vCPUs (Intel Xeon)."]}